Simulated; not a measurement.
{"formula": "CaAu5Zn2", "space_group": "Immm", "property": "optical response and colour of a metal", "method": {"name": "r²SCAN", "program": "dft", "known_error": "In our tests on 21 metals, its reflectance near 633 nm missed the measured one by 4 percentage points in the median, but by 19 to 28 in copper, TiN and AuAl₂, and in an earlier test by 38 in VN."}, "notes": ["The spectrum is that of independent particles, without local fields or spin–orbit coupling. The free electrons' damping isn't calculated, but taken as 0.1 eV. The transitions between bands are smeared by 0.1 eV, and their lifetimes, which would smooth peaks and dips, are left out.", "A reflectance is a flat surface's at normal incidence, and the colour is that of its mirror reflection in daylight. They and ε are means over polarisations. The film is free-standing and has that mean ε, and the sunlight is AM1.5G. The sphere is far smaller than the wavelength, and a value for a range is a mean over photon energy.", "r²SCAN puts the filled d bands of Au too high, so any transitions from them begin too low, in a true metal by some tenths of an eV.", "The lowest plasmon is taken as the first energy at which ε₁ rises through zero with an ε₂ under 2, or under 5 if that zero is sharp."], "structure": {"cell": {"a": 3.977, "b": 7.272, "c": 10.691}, "sites": [["Ca", "2a", 0, 0, 0], ["Au", "2d", 0.5, 0, 0.5], ["Au", "8l", 0, 0.2069, 0.3636], ["Zn", "4j", 0.5, 0, 0.2564]], "relaxed_in": "r²SCAN", "starting_structure": "a calculated one from the Alexandria database"}, "values": {"unscreened_plasma_energy_of_free_electrons_eV": 5.67, "least_unscreened_plasma_energy_over_polarisations_eV": 4.69, "polarisation_of_plasmon_and_onset": "along b", "lowest_plasmon_eV": null, "interband_onset_eV": null, "reflectance_percent": {"450 nm": 64, "550 nm": 76, "633 nm": 77, "650 nm": 77}, "permittivity_at_633_nm": {"ε1": -16, "ε2": 14}, "interband_ε2": {"0.5 eV": 93, "0.75 eV": 53, "1 eV": 42, "1.25 eV": 38, "1.5 eV": 22, "2 eV": 13, "3 eV": 5.4, "5 eV": 4.8}, "plasmonic_quality_−ε1/ε2_at_633_nm": 1.2, "colour_CIELAB": {"L*": 90, "a*": -3, "b*": 9, "C*": 10}, "sunlight_absorbed_by_an_opaque_piece_percent": 25, "daylight_through_a_10_nm_film_percent": 32, "width_of_hyperbolic_range_eV": 0.0, "absorption_of_a_small_sphere_in_water_um2_per_um3": {"400 to 700 nm": 27, "700 to 1350 nm": 2.7}, "mean_interband_ε2_from_800_to_2500_nm": 46}, "ground_state": {"method": "r²SCAN", "program": "dft", "energy_above_hull_meV_per_atom": 100, "magnetic_order": "none"}, "notes_on_the_results": {"notes": ["The free electrons' plasma energy is 5.67 eV (4.7 along a, 6.5 along b and 5.7 along c). The plasmon is given for light polarised along b, where the crystal conducts best. That polarisation's ε₁ first rises through zero at 7.25 eV, but with an ε₂ of 2.5 that is too damped to count as a plasmon. With such a loss a zero counts only if its width is under a fifth of its energy, and this one's width is 2.37 eV. That polarisation has no plasmon up to 22 eV.", "For light polarised along b, the ε₂ of the transitions between bands is already over 1 at 0.3 eV, the lowest energy that is looked at, so no onset is given.", "At 633 nm, by axis, ε is −13 + 22i along a, −17 + 8.4i along b and −19 + 11i along c. Depending on the polarisation, it reflects 68% along a, 82% along b and 81% along c, a contrast of 14 points.", "The absorption of a small sphere of it in water has no strong, clear peak between 0.5 and 5 eV, but rises to 90 μm² per μm³ by 5 eV. The sphere's plasmon needs ε₁ near −3.5 and a small ε₂.", "From 0.87 eV to 1.15 eV, ε₁ is negative for one polarisation and positive for another, and that is the widest of several such stretches. But to count as hyperbolic it has to be larger in size than ε₂ in both, and no such range is 0.05 eV wide. Within that stretch it comes nearest at 1.04 eV, where ε is 3.4 + 47i along a, −48 + 43i along b and −51 + 42i along c."]}, "run_times": {"this_property": ["r²SCAN single point with independent-particle optics (8 atoms, 384 k-points, 96-point k-mesh for the optics, 117 bands, k·p interpolation between the k-points): 2.0 min on 4 vCPUs (Intel Xeon)."]}}